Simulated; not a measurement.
{"formula": "Dy5Rh2O12", "space_group": "C2/m", "property": "relaxed structure and formation energy", "method": {"name": "r²SCAN", "program": "our DFT code", "known_error": "On compounds of trivalent lanthanides with 4f in the core in our tests, it missed measured volumes by 1.5% and five formation enthalpies by 0.1 eV per atom on average. Its competing phases and elements may have used any of our builds. Put on one zero, their energies agreed within 0.13 meV per atom in nine of ten, but about one magnetic run in fifty ended in another state."}, "notes": ["A learned potential took the relaxation's first steps, and DFT finished it. No distortion of lower symmetry was looked for, except any that an order of spins or orbitals brings, so the crystal may be unstable against one.", "The hull is built from a list of measured and predicted phases of these elements, in the same method. Most of those were relaxed by a learned potential and then loosely by DFT, which in a few left the potential's cell as it was.", "A label such as Dy1 counts that element's sites, in the structure's order.", "The formation energy is relative to hcp Dy (taken without spin, though weak 5d moments would lower that metal by about 20 meV per atom in r²SCAN with 4f frozen), fcc Rh and O₂ molecules.", "Our list of phases has no other structure of this formula, so none was compared.", "Dy is calculated as trivalent, with its 4f electrons held in the core, so their moment and levels are left out. Its PAW file is pslibrary's, regenerated with an added f projector that was set by agreement with VASP.", "Holding 4f in the core leaves false steps in formation energy from one lanthanide to the next. In our tests against measurement, and relative to La₂O₃, the sesquioxides in plain r²SCAN are bound too weakly by 0.4 eV for each Pr, 0.25 for Nd and 0.1 for Sm, and too strongly by up to 0.1 for Tb to Er and 0.2 for Tm. Gd's and Lu's, with 4f in the valence, are 0.15 and 0.2 too weak on that scale. The steps are smaller in alloys. The energy above the hull mostly cancels these steps. A frozen 4f shell overstates the lanthanides' contraction.", "Without a U, r²SCAN can turn an insulating oxide or halide with moments into a metal.", "The calculation leaves out spin–orbit coupling, which is strong on Rh, and can change or remove the moments, and with them the order and any gap.", "r²SCAN can give a metal moments that are too large, or that the real one lacks, and can choose the wrong order."], "caution": "Some of these results are doubtful; see the notes after them.", "structure": {"cell": {"a": 12.253, "b": 5.862, "c": 7.211, "beta": 107.21}, "sites": [["Dy", "2a", 0, 0, 0], ["Dy", "4i", 0.3025, 0, 0.1399], ["Dy", "4i", 0.3088, 0, 0.6701], ["Rh", "4h", 0, 0.2464, 0.5], ["O", "4i", 0.0002, 0, 0.6815], ["O", "4i", 0.4997, 0, 0.3115], ["O", "8j", 0.1525, 0.2493, 0.0741], ["O", "8j", 0.165, 0.2638, 0.5835]], "relaxed_in": "r²SCAN", "before_relaxation": {"source": "a calculated one from the Alexandria database", "space_group": "C2/m", "cell": {"a": 12.352, "b": 5.931, "c": 7.283, "beta": 107.23}, "sites": [["Dy", "2a", 0, 0, 0], ["Dy", "4i", 0.3021, 0, 0.1398], ["Dy", "4i", 0.3091, 0, 0.6706], ["Rh", "4h", 0, 0.2466, 0.5], ["O", "4i", 0.0001, 0, 0.6829], ["O", "4i", 0.4998, 0, 0.31], ["O", "8j", 0.1525, 0.2493, 0.0738], ["O", "8j", 0.1664, 0.2648, 0.5846]]}}, "values": {"formation_energy_eV_per_atom": -2.906, "energy_above_hull_meV_per_atom": 0, "band_gap_eV": 0.0, "states_at_fermi_level_per_eV_per_atom": 0.25, "unenhanced_sommerfeld_coefficient_mJ_per_K2_per_mol_of_atoms": 0.59, "density_g_per_cm3": 8.12, "volume_Å3_per_atom": 13.02, "magnetic_order_without_4f_moments": "ferromagnetic", "kind_of_order_is_decided_in_this_method": false, "net_moment_without_4f_moments_μB_per_formula_unit": 3.0, "dimensions_of_bonding": 3, "is_polar": false, "nearest_neighbours_Å": {"Rh–O": 1.93, "Dy–O": 2.29}, "neighbours": {"Dy1": "6 O (2 at 2.30 and 4 at 2.31 Å) [DyO₆ octahedron, angles 79 to 101°]", "Dy2 and Dy3": "7 O at 2.29 to 2.39 Å", "Rh": "6 O (2 at 1.93, 2 at 1.95 and 2 at 2.01 Å) [RhO₆ octahedron, angles 84 to 95°]", "O1": "2 Rh at 1.95 Å (96° apart) and 1 Dy at 2.30 Å", "O2": "2 Rh at 2.01 Å (95° apart) and 2 Dy at 2.31 and 2.37 Å", "O3": "4 Dy (1 at 2.29, 1 at 2.30 and 2 at 2.31 Å)", "O4": "1 Rh at 1.93 Å and 3 Dy (1 at 2.29, 1 at 2.36 and 1 at 2.39 Å)"}, "shortest_distances_of_other_pairs_Å": {"Rh–Rh": 2.89, "Dy–Rh": 3.3, "Dy–Dy": 3.41}, "lowest_mixture_of_other_formulas": [{"formula": "Dy2Rh2O7", "space_group": "Fd-3m", "share_of_atoms": 0.579, "formation_energy_eV_per_atom": -2.342, "structure_is_from": "Alexandria"}, {"formula": "Dy2O3", "space_group": "Ia-3", "share_of_atoms": 0.263, "formation_energy_eV_per_atom": -3.911, "structure_is_from": "the Materials Project"}, {"formula": "Dy2O2(O2)", "space_group": "C2/m", "share_of_atoms": 0.158, "formation_energy_eV_per_atom": -3.275, "structure_is_by_analogy": true}], "energy_above_that_mixture_meV_per_atom": -4}, "notes_on_the_results": {"notes": ["The states at the Fermi level are averaged over about 0.1 eV. Its bands overlap so little that this average may be what gives it most of them, so they and the Sommerfeld coefficient are only rough.", "Through its 6 O, Dy1 shares edges with 2 Dy, and corners with 8 Dy (Dy–O–Dy 124 to 126°) and 4 Rh. Through its 7 O, Dy2 shares edges with 7 Dy and 2 Rh, and corners with 3 Dy. Through its 7 O, Dy3 shares edges with 6 Dy and 2 Rh, and corners with 3 Dy and 2 Rh. Through its 6 O, Rh shares edges with 4 Dy and 2 Rh, and corners with 4 Dy.", "The relaxed crystal is itself among the listed phases, one from Alexandria.", "The magnetic order is undecided, since the lowest states are too close to rank with confidence.", "It has no gap, as the valence and conduction bands overlap, by at least 0.19 eV."]}, "run_times": {"relaxation_and_ground_state": ["The learned potential PET-OMat, first guess at the structure, which DFT may not use (19 atoms): 6 s on 4 vCPUs (AMD EPYC).", "Our DFT code, r²SCAN single point, 2 runs (19 atoms): 16 s (75 k-points, light settings) and 32 s (48 k-points, spin-polarised) on 4 vCPUs (Intel Xeon).", "Our DFT code, r²SCAN single point, 23 runs (spin-polarised): from 6 s (19 atoms, 75 k-points, light settings) to 3.5 min (38 atoms, 200 k-points) on 16 vCPUs, summing to 21 min.", "Our DFT code, r²SCAN relaxation, 4 runs (spin-polarised): from 44 s (19 atoms, 180 k-points, 5 steps) to 3.0 min (38 atoms, 80 k-points, 7 steps) on 16 vCPUs (Intel Xeon), summing to 8.1 min.", "Our DFT code, r²SCAN single point with band energies, 4 runs (19 atoms, 400 k-points, spin-polarised): from 18 s (bands at 51 k-points) to 92 s (bands at 283 k-points) on 16 vCPUs, summing to 2.9 min.", "Together these used 8.5 vCPU-hours."]}}